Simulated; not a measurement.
{"series": "Ions by the loss of S from MoOₙS, in the gas", "what_changes": "the number of O ligands, n", "about": "These values are gathered from the members' own records, and the series may have further members that aren't given here. A pair of members is compared in the methods that have both. The methods disagree on it if two put it in opposite orders, each by more than any stated margin, and it's otherwise too close to tell if one is within that margin. Signs are counted likewise. A percentage is null where the mean size is within the margin. Agreement between methods doesn't show that they're right.", "quantities": [{"quantity": "the threshold at 0 K of dissociative attachment, with the electron on what is lost, in eV", "methods_and_checks": ["A threshold is the least energy that an electron has to bring for the parts at rest, with no barrier or resonance calculated, and a negative one means that the step gives out energy. Single points in PySCF, in a triple-zeta basis with diffuse functions (quadruple zeta for CCSD(T)), on ωB97X-D3(BJ) structures, with a shared spin–orbit shift and, unless the value is vertical, zero-point energy. A member may never have been made. Each ion has the lowest form that any start reached. Other isomers weren't searched for, and may lie lower. Thresholds of attachment aren't checked against measurements."], "members": [{"member": "e⁻ + MoS → Mo + S⁻", "ωB97M-V": 1.52, "PBE0-D3(BJ)": 1.61, "r²SCAN-D4": 1.7, "B2GP-PLYP-D3(BJ)": 1.76, "CCSD(T)": 1.7}, {"member": "e⁻ + MoOS → MoO + S⁻", "ωB97M-V": 2.52, "PBE0-D3(BJ)": 2.61, "r²SCAN-D4": 2.79, "B2GP-PLYP-D3(BJ)": 3.0, "CCSD(T)": 2.79}, {"member": "e⁻ + MoO2S → MoO2 + S⁻", "note": "ωB97M-V is 0.37 eV from CCSD(T) for this value, so the main value is unsure.", "ωB97M-V": 1.88, "PBE0-D3(BJ)": 2.07, "r²SCAN-D4": 2.25, "B2GP-PLYP-D3(BJ)": 2.47, "CCSD(T)": 2.24}], "agreement": {"margin": 0.05, "all methods": {"on_each_member's_sign": {"agree": 3, "disagree": 0}, "on_each_pair's_order": {"agree": 3, "disagree": 0}}, "PBE0-D3(BJ) against ωB97M-V": {"on_each_member's_sign": {"agree": 3, "disagree": 0}, "on_each_pair's_order": {"agree": 3, "disagree": 0}, "mean_difference": 0.123, "mean_absolute_difference_as_percent_of_the_mean_size": 6.2, "mean_absolute_difference_in_changes_between_members_as_percent_of_their_mean_size": 10.0}, "r²SCAN-D4 against ωB97M-V": {"on_each_member's_sign": {"agree": 3, "disagree": 0}, "on_each_pair's_order": {"agree": 3, "disagree": 0}, "mean_difference": 0.273, "mean_absolute_difference_as_percent_of_the_mean_size": 13.9, "mean_absolute_difference_in_changes_between_members_as_percent_of_their_mean_size": 19.0}, "B2GP-PLYP-D3(BJ) against ωB97M-V": {"on_each_member's_sign": {"agree": 3, "disagree": 0}, "on_each_pair's_order": {"agree": 3, "disagree": 0}, "mean_difference": 0.437, "mean_absolute_difference_as_percent_of_the_mean_size": 22.1, "mean_absolute_difference_in_changes_between_members_as_percent_of_their_mean_size": 35.0}, "CCSD(T) against ωB97M-V": {"on_each_member's_sign": {"agree": 3, "disagree": 0}, "on_each_pair's_order": {"agree": 3, "disagree": 0}, "mean_difference": 0.27, "mean_absolute_difference_as_percent_of_the_mean_size": 13.7, "mean_absolute_difference_in_changes_between_members_as_percent_of_their_mean_size": 18.0}}}, {"quantity": "the threshold at 0 K of dissociative ionisation, in eV", "methods_and_checks": ["A threshold is the least energy that an electron has to bring for the parts at rest, with no barrier or resonance calculated, and a negative one means that the step gives out energy. Single points in PySCF, in a triple-zeta basis with diffuse functions (quadruple zeta for CCSD(T)), on ωB97X-D3(BJ) structures, with a shared spin–orbit shift and, unless the value is vertical, zero-point energy. A member may never have been made. Each ion has the lowest form that any start reached. Other isomers weren't searched for, and may lie lower. The check that follows covers only the members that are marked as within it. On 16 measured thresholds of dissociative ionisation (of halomethanes, three hydrides and three carbonyls), ωB97M-V is off by a mean of 0.25 eV (2.1%), which passes the limit of 3% that was set beforehand, as do its trends."], "members": [{"member": "e⁻ + MoS → Mo⁺ + S + 2 e⁻", "note": "CCSD(T) is unsure, since its triples move it by 0.64 eV for this value.", "ωB97M-V": 10.56, "PBE0-D3(BJ)": 10.87, "r²SCAN-D4": 11.3, "B2GP-PLYP-D3(BJ)": 10.74, "CCSD(T)": 10.81}, {"member": "e⁻ + MoOS → MoO⁺ + S + 2 e⁻", "note": "The methods disagree on the spin of MoO⁺: the doublet is lower in ωB97M-V, by up to 0.10 eV. The relaxed MoO⁺ is taken as the quartet in every method. CCSD(T) is unsure, since its triples move it by 0.61 eV for this value.", "ωB97M-V": 12.18, "PBE0-D3(BJ)": 12.31, "r²SCAN-D4": 12.59, "B2GP-PLYP-D3(BJ)": 12.39, "CCSD(T)": 12.22}, {"member": "e⁻ + MoO2S → MoO2⁺ + S + 2 e⁻", "note": "In the reference determinant of B2GP-PLYP-D3(BJ), MoO2⁺ is a mixture of spins (⟨S²⟩ is 0.91, against 0.75 for a pure doublet), which makes B2GP-PLYP-D3(BJ) less sure.", "ωB97M-V": 12.64, "PBE0-D3(BJ)": 12.83, "r²SCAN-D4": 13.03, "B2GP-PLYP-D3(BJ)": 13.08, "CCSD(T)": 12.73}], "agreement": {"margin": 0.05, "all methods": {"on_each_member's_sign": {"agree": 3, "disagree": 0}, "on_each_pair's_order": {"agree": 3, "disagree": 0}}, "PBE0-D3(BJ) against ωB97M-V": {"on_each_member's_sign": {"agree": 3, "disagree": 0}, "on_each_pair's_order": {"agree": 3, "disagree": 0}, "mean_difference": 0.21, "mean_absolute_difference_as_percent_of_the_mean_size": 1.8, "mean_absolute_difference_in_changes_between_members_as_percent_of_their_mean_size": 8.7}, "r²SCAN-D4 against ωB97M-V": {"on_each_member's_sign": {"agree": 3, "disagree": 0}, "on_each_pair's_order": {"agree": 3, "disagree": 0}, "mean_difference": 0.513, "mean_absolute_difference_as_percent_of_the_mean_size": 4.4, "mean_absolute_difference_in_changes_between_members_as_percent_of_their_mean_size": 16.8}, "B2GP-PLYP-D3(BJ) against ωB97M-V": {"on_each_member's_sign": {"agree": 3, "disagree": 0}, "on_each_pair's_order": {"agree": 3, "disagree": 0}, "mean_difference": 0.277, "mean_absolute_difference_as_percent_of_the_mean_size": 2.3, "mean_absolute_difference_in_changes_between_members_as_percent_of_their_mean_size": 12.5}, "CCSD(T) against ωB97M-V": {"on_each_member's_sign": {"agree": 3, "disagree": 0}, "on_each_pair's_order": {"agree": 3, "disagree": 0}, "mean_difference": 0.127, "mean_absolute_difference_as_percent_of_the_mean_size": 1.1, "mean_absolute_difference_in_changes_between_members_as_percent_of_their_mean_size": 10.1}}}, {"quantity": "the threshold at 0 K of dissociative attachment, with the electron on what remains, in eV", "methods_and_checks": ["A threshold is the least energy that an electron has to bring for the parts at rest, with no barrier or resonance calculated, and a negative one means that the step gives out energy. Single points in PySCF, in a triple-zeta basis with diffuse functions (quadruple zeta for CCSD(T)), on ωB97X-D3(BJ) structures, with a shared spin–orbit shift and, unless the value is vertical, zero-point energy. A member may never have been made. Each ion has the lowest form that any start reached. Other isomers weren't searched for, and may lie lower. Thresholds of attachment aren't checked against measurements."], "members": [{"member": "e⁻ + MoS → Mo⁻ + S", "ωB97M-V": 3.03, "PBE0-D3(BJ)": 3.33, "r²SCAN-D4": 3.5, "B2GP-PLYP-D3(BJ)": 3.2, "CCSD(T)": 3.03}, {"member": "e⁻ + MoOS → MoO⁻ + S", "note": "The methods disagree on the spin of MoO⁻: the sextet is lower in PBE0-D3(BJ) and r²SCAN-D4, by up to 0.23 eV. The relaxed MoO⁻ is taken as the quartet in every method.", "ωB97M-V": 3.46, "PBE0-D3(BJ)": 3.76, "r²SCAN-D4": 4.03, "B2GP-PLYP-D3(BJ)": 3.95, "CCSD(T)": 3.57}, {"member": "e⁻ + MoO2S → MoO2⁻ + S", "note": "CCSD(T) is unsure, since its triples move it by 0.81 eV for this value.", "ωB97M-V": 1.92, "PBE0-D3(BJ)": 2.09, "r²SCAN-D4": 2.42, "B2GP-PLYP-D3(BJ)": 2.6, "CCSD(T)": 2.2}], "agreement": {"margin": 0.05, "all methods": {"on_each_member's_sign": {"agree": 3, "disagree": 0}, "on_each_pair's_order": {"agree": 3, "disagree": 0}}, "PBE0-D3(BJ) against ωB97M-V": {"on_each_member's_sign": {"agree": 3, "disagree": 0}, "on_each_pair's_order": {"agree": 3, "disagree": 0}, "mean_difference": 0.257, "mean_absolute_difference_as_percent_of_the_mean_size": 9.2, "mean_absolute_difference_in_changes_between_members_as_percent_of_their_mean_size": 8.4}, "r²SCAN-D4 against ωB97M-V": {"on_each_member's_sign": {"agree": 3, "disagree": 0}, "on_each_pair's_order": {"agree": 3, "disagree": 0}, "mean_difference": 0.513, "mean_absolute_difference_as_percent_of_the_mean_size": 18.3, "mean_absolute_difference_in_changes_between_members_as_percent_of_their_mean_size": 6.5}, "B2GP-PLYP-D3(BJ) against ωB97M-V": {"on_each_member's_sign": {"agree": 3, "disagree": 0}, "on_each_pair's_order": {"agree": 3, "disagree": 0}, "mean_difference": 0.447, "mean_absolute_difference_as_percent_of_the_mean_size": 15.9, "mean_absolute_difference_in_changes_between_members_as_percent_of_their_mean_size": 33.1}, "CCSD(T) against ωB97M-V": {"on_each_member's_sign": {"agree": 3, "disagree": 0}, "on_each_pair's_order": {"agree": 3, "disagree": 0}, "mean_difference": 0.13, "mean_absolute_difference_as_percent_of_the_mean_size": 4.6, "mean_absolute_difference_in_changes_between_members_as_percent_of_their_mean_size": 18.2}}}]}